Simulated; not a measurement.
{"formula": "Sc3Ag4Sn4", "space_group": "Immm", "property": "orbital make-up of the electronic states", "method": {"name": "r²SCAN, with Löwdin's projections of the states", "program": "our DFT code", "known_error": "In our tests on 61 crystals, our DFT code and VASP agreed within 0.05 eV on a centre and 1 point on a share nine times in ten, but another choice of orbitals often changes a share by 10 to 60% of itself, and typically moves a centre by 0.1 eV, or by 0.3 for an early metal's d and 0.7 for a metal's p."}, "notes": ["Our DFT code projects the states on free atoms' orbitals, made orthogonal by Löwdin's method, and our own script averages over energy, so counts and shares are approximate.", "A shell's centre is the mean energy of the middle 80% of its filled states, over all its element's atoms, and its marks are the means around their 10% and 90% points. Its count includes its share of the bonds, so a formally empty shell has one too.", "Energies are from the Fermi level, and states are counted down to −12 eV, or −17 for Sc 3d, Sn 5s and Sn 5p. A shell may have gaps between its marks, so its centre is a mean and needn't be a level. Weight in a distant band can pull a mark far out, and the centre too.", "Densities of states are of both spins, and are converged to about 5%, except beside narrow peaks and in dips. Those at the Fermi level are averaged over about 0.1 eV, so beside a steep edge they take in its tail.", "The rest of the states lies in shells that aren't named, such as most elements' outer s, or in no orbital, as between the atoms. Most metals' empty p shells aren't projected on, so their neighbours' counts and shares take in part of that weight.", "The d shell of Sc is wide enough to take in part of the neighbours' states, so its weight in the filled states and at the Fermi level can be too high.", "These states are calculated without spin–orbit coupling, which would split Sn 5p.", "The remaining notes are on the crystal's structure and ground state.", "r²SCAN puts grey tin, the reference for Sn, about 0.1 eV per atom too far below white tin, the metal (against the real difference in Mehl et al., arXiv:2010.07168). So a metal's formation energy can be about 0.1 eV too high for each Sn atom, as our fit to measured intermetallics also finds, with a wide scatter. That changes its energy above the hull only where elemental Sn is a competing phase."], "values": {"filled_shells": {"Sc 3d": {"electrons_per_atom": 1.8, "centre_eV": -1.66, "lower_mark_eV": -5.5, "upper_mark_eV": -0.3}, "Ag 4d": {"electrons_per_atom": 9.8, "centre_eV": -5.58, "lower_mark_eV": -6.3, "upper_mark_eV": -4.4}, "Sn 5s": {"electrons_per_atom": 1.5, "centre_eV": -7.99, "lower_mark_eV": -9.6, "upper_mark_eV": -3.2}, "Sn 5p": {"electrons_per_atom": 3.4, "centre_eV": -2.9, "lower_mark_eV": -6.2, "upper_mark_eV": -0.8}}, "states_at_the_fermi_level_per_eV_per_atom": 0.26, "mean_states_per_eV_per_atom_in_ranges_from_the_fermi_level": {"−1.5 to 0 eV": 0.49, "−0.3 to 0 eV": 0.29, "0 to 0.3 eV": 0.25, "0 to 1.5 eV": 0.6}, "shares_at_the_fermi_level_percent": {"Sc 3d": 60, "Sn 5p": 25, "Ag 4d": 6, "Sn 5s": 2, "the rest": 7}, "states_at_the_fermi_level_per_eV_per_atom_of_its_element": {"Sc 3d": 0.57, "Ag 4d": 0.041, "Sn 5s": 0.016, "Sn 5p": 0.18}}, "structure": {"cell": {"a": 4.419, "b": 7.348, "c": 14.707}, "sites": [["Sc", "2a", 0, 0, 0], ["Sc", "4j", 0.5, 0, 0.3746], ["Ag", "8l", 0, 0.2965, 0.3249], ["Sn", "4h", 0, 0.196, 0.5], ["Sn", "4i", 0, 0, 0.2119]], "relaxed_in": "r²SCAN", "starting_structure": "a guess, made by putting other elements into a structure that a learned potential had relaxed, and scaling its cell"}, "ground_state": {"method": "r²SCAN", "program": "our DFT code", "energy_above_hull_meV_per_atom": 76, "magnetic_order": "none"}, "notes_on_the_results": {"notes": ["Within 1.5 eV of the Fermi level the density of states, per eV and atom and averaged over about 0.1 eV, is highest (1.00) at the upper end of that range. Within 1.5 eV of the Fermi level it is lowest (0.25) at +0.05 eV."]}, "run_times": {"this_property": ["Our DFT code, r²SCAN single point with density of states (11 atoms, 9×9×9 k-mesh, 16×16×16 k-mesh for the density of states): 78 s on 16 vCPUs (AMD EPYC)."]}}